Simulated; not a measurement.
{"formula": "LuGaO3", "space_group": "P6_3/mmc", "property": "relaxed structure and formation energy", "method": {"name": "r²SCAN", "program": "dft", "known_error": "On oxides and halides in our tests, it missed measured formation enthalpies by 0.07 eV per atom and volumes by 1% on average. Its competing phases and elements may have used any of our builds. Put on one zero, their energies agreed within 0.13 meV per atom in nine of ten, but about one magnetic run in fifty ended in another state."}, "notes": ["A learned potential took the relaxation's first steps, and DFT finished it. No distortion of lower symmetry was looked for, except any that an order of spins or orbitals brings, so the crystal may be unstable against one.", "The hull is built from a list of measured and predicted phases of these elements, in the same method. Most of those were relaxed by a learned potential and then loosely by DFT, which in a few left the potential's cell as it was.", "A label such as O1 counts that element's sites, in the structure's order.", "The formation energy is relative to hcp Lu (ferromagnetic in r²SCAN, unlike the real metal; the moments lower that metal by about 25 meV per Lu atom), α-Ga and O₂ molecules.", "The relaxed crystal is itself among the listed phases, one from the Materials Project.", "The gap in r²SCAN is typically 20 to 30% too narrow, by our tests."], "values": {"formation_energy_eV_per_atom": -2.968, "energy_above_hull_meV_per_atom": 36, "cohesive_energy_eV_per_atom": 6.11, "band_gap_eV": 3.01, "gap_is_direct": false, "least_direct_gap_eV": 3.36, "density_g_per_cm3": 8.16, "volume_Å3_per_atom": 11.91, "magnetic_order": "none", "dimensions_of_bonding": 3, "is_polar": false, "nearest_neighbours_Å": {"Ga–O": 1.9, "Lu–O": 2.23}, "neighbours": {"Lu": "6 O at 2.23 Å [LuO₆ octahedron, angles 79 to 101°; 2 more O at 2.92 Å]", "Ga": "5 O (2 at 1.90 and 3 at 1.98 Å) [GaO₅ trigonal bipyramid]", "O1": "3 Ga at 1.98 Å", "O2": "1 Ga at 1.90 Å and 3 Lu at 2.23 Å"}, "shortest_distances_of_other_pairs_Å": {"Lu–Lu": 3.43, "Ga–Ga": 3.43, "Lu–Ga": 3.53}, "lowest_mixture_of_other_formulas": [{"formula": "Lu3Ga5O12", "space_group": "Ia-3d", "share_of_atoms": 0.8, "formation_energy_eV_per_atom": -2.79, "structure_is_from": "the Materials Project"}, {"formula": "Lu2O3", "space_group": "Ia-3", "share_of_atoms": 0.2, "formation_energy_eV_per_atom": -3.86, "structure_is_from": "the Materials Project"}], "energy_above_that_mixture_meV_per_atom": 36}, "measured": ["Measured on LuGaO3 (phase not stated): density 8.8 g/cm³."], "structure": {"cell": {"a": 3.432, "c": 11.675}, "sites": [["Lu", "2a", 0, 0, 0], ["Ga", "2c", "1/3", "2/3", 0.25], ["O", "2b", 0, 0, 0.25], ["O", "4f", "1/3", "2/3", 0.087]], "relaxed_in": "r²SCAN", "before_relaxation": {"source": "a calculated one from the Alexandria database", "space_group": "P6_3/mmc", "cell": {"a": 3.458, "c": 11.714}, "sites": [["Lu", "2a", 0, 0, 0], ["Ga", "2c", "1/3", "2/3", 0.25], ["O", "2b", 0, 0, 0.25], ["O", "4f", "1/3", "2/3", 0.0853]]}}, "notes_on_the_results": {"notes": ["Through its 6 O, Lu shares edges with 6 Lu, and corners with 6 Ga. Through its 5 O, Ga shares corners with 6 Lu and 6 Ga (Ga–O–Ga 120°).", "Another structure of this formula, one from the Materials Project in space group P6_3cm, lies 23 meV per atom below the crystal. That structure has a formation energy of −2.991 eV per atom and 11.8 Å³ per atom, and is listed with 30 atoms in its primitive cell. On its own mesh of k-points, that structure's gap is 3.3 eV in r²SCAN.", "No moments survive from a start with parallel spins.", "The band gap is indirect, from K to Γ. The least direct gap lies at Γ."]}, "run_times": {"relaxation_and_ground_state": ["The learned potential PET-MAD, first guess at the structure, which DFT may not use (10 atoms): 20 s on 4 vCPUs (AMD EPYC).", "r²SCAN single point, 2 runs (10 atoms): 8 s (98 k-points, spin-polarised) and 9 s (484 k-points) on 4 vCPUs (AMD EPYC).", "r²SCAN relaxation (10 atoms, 98 k-points, 5 steps): 8 s on 4 vCPUs (AMD EPYC).", "r²SCAN single point with band energies, 2 runs (10 atoms, 98 k-points): 5 s (bands at 6 k-points) and 9 s (bands at 58 k-points) on 4 vCPUs (AMD EPYC).", "Together these used 3.9 vCPU-minutes."]}}